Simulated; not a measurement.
{"formula": "Y5Sn3", "space_group": "P6_3/mcm", "property": "dilute substitutional solute", "of": {"solute": "Si"}, "method": {"name": "r²SCAN supercell, relaxed in a fixed cell and corrected for its strain", "program": "dft", "known_error": "In pure non-magnetic metals, plain r²SCAN missed 22 measured heats of solution by 0.13 eV on average and up to 0.5, 32 changes of volume by 0.6 Å³ and up to 3.8, with transition metals' the worst, and 18 bindings with a vacancy by 0.07 eV and up to 0.2, and all three heats at saturation were 0.3 to 0.7 eV too high; no compound was checked; no magnet was checked in this functional."}, "notes": ["One atom of Si took the place of one of Sn or Y in a ferromagnetic supercell of 48 atoms that repeats every 11.1 Å, and the atoms were relaxed in the fixed cell. Each of three unlike sites was calculated.", "An element's sites are numbered in the order in which the structure lists them.", "The values leave out spin–orbit coupling."], "caution": "Some of these results are doubtful; see the notes after them.", "structure": {"cell": {"a": 8.956, "c": 6.595}, "sites": [["Y", "4d", "1/3", "2/3", 0], ["Y", "6g", 0.24, 0, 0.25], ["Sn", "6g", 0.6059, 0, 0.25]], "relaxed_in": "r²SCAN", "starting_structure": "a measured one from the Crystallography Open Database"}, "values": {"replaces": "Sn", "heat_of_solution_from_its_element_eV": -1.92, "chemical_potential_of_the_replaced_atom_for_that_heat_from_its_element_eV": -2.31, "heat_of_solution_at_saturation_eV": 0.17, "change_of_volume_Å3_per_solute_atom": -10.4}, "ground_state": {"method": "r²SCAN", "program": "dft", "energy_above_hull_meV_per_atom": 0, "magnetic_order": "ferromagnetic", "kind_of_order_is_decided_in_this_method": false}, "notes_on_the_results": {"notes": ["Its heat of solution on Sn is −1.92 eV, counted from Si (space group Fd-3m), so dissolving it gives off heat. That is for the growth of the host that favours the solute most, with a chemical potential, counted from the element at 0 K, of −2.31 eV for Sn, in equilibrium with elemental Y. The heat would be 1.56 eV on Y2 and 1.71 eV on Y1, in the growth that favours each. So those differences needn't be site preferences. The Si prefers the site of Sn to that of Y2 by 4.19 eV where the host is grown poorest in Sn, and the site of Sn to that of Y2 by 2.27 eV where it is poorest in Y. At saturation the heat on Sn is 0.17 eV, with chemical potentials, counted from the elements at 0 K, of −1.37 eV for Si and −1.58 eV for Sn, in equilibrium with solid Y₅Si₃ from the Materials Project. The higher the heat at saturation, the less dissolves.", "With the Si on Sn, relaxing moves the nearest atoms: 9 Y by between 0.10 Å inwards and 0.01 Å outwards. The Si ends 0.03 Å off the site, and as nearest neighbours has 9 Y at 2.98 to 3.57 Å. By the cell's stress and the host's bulk modulus, each atom of Si would shrink the crystal by 10.4 Å³, or 36% of a mean atom's volume. For the fixed cell's strain, 0.01 eV has been taken off its energy there. The Si itself has next to no moment. The cell has a net moment of 1.16 μB.", "On Y2 the Si would change the volume by +7.6 Å³, ends 2.35 Å off the site, and has 5 Y at 2.80 to 2.98 Å. On Y1 it would change the volume by −8.0 Å³, ends 0.59 Å off the site, and has 4 Sn at 2.88 to 3.21 Å and 4 Y at 3.05 to 3.31 Å.", "No site between the atoms was calculated. Each cell was relaxed again after the Si had been pushed 0.3 Å off its place, so that no symmetry could hold it. That lowered the cell's energy by 0.06 eV for the lone Si on Y1, and the results above are for that form. A lower form may still have been missed. Zero-point motion and the entropy of vibrations are left out.", "The remaining notes are on the crystal's structure and ground state.", "The magnetic order is undecided, since the lowest states are too close to rank with confidence. DFT often gives a metal weak moments that the real one lacks, so this one's may not be real."]}, "run_times": {"this_property": ["Choice of a supercell: 2 s on 16 vCPUs (AMD EPYC).", "r²SCAN single point, 2 runs (16 atoms, 324 k-points, spin-polarised): 3.0 to 7.2 min each on 4 vCPUs (Intel Xeon).", "r²SCAN single point, 8 runs: from 45 s (16 atoms, 324 k-points, spin-polarised) to 11 min (48 atoms, 108 k-points, spin-polarised) on 16 vCPUs (AMD EPYC), summing to 23 min.", "r²SCAN relaxation in a fixed cell, 11 runs (48 atoms, 3×3×3 k-mesh): from 2.0 min (5 steps) to 12 min (spin-polarised, 17 steps) on 16 vCPUs (AMD EPYC), summing to 52 min.", "Together these used 21 vCPU-hours.", "Its runs, timed or not, include those on the perfect crystal, but not any shared ones behind its elements' energies and its competing phases."]}}